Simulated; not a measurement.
{"formula": "KSnAsS5", "space_group": "Pbam", "property": "Mössbauer parameters", "of": {"nucleus": "119Sn"}, "method": {"name": "r²SCAN+rVV10", "program": "dft", "known_error": "In our tests its isomer shifts missed 27 measured ones by 0.12 mm/s on average, and its splittings were typically a quarter off, and too large for tin(II)."}, "notes": ["The parameters are for atoms at rest. Velocities are for the γ ray of 23.87 keV. The splitting has the sign of eQVzz, for the excited level's tabulated quadrupole moment Q of −132 mb (Stone, IAEA, INDC(NDS)-0833, 2021).", "The isomer shift is against CaSnO₃ or SnO₂, from the density at the nucleus by a straight line that is fitted to the measured shifts of 27 sites. How well it ranks similar crystals hasn't been tested.", "Spin–orbit coupling is left out, which can move the gradients at and beside Sn. In our tests it moved some heavy elements' by next to nothing, and Bi's in Bi₂Se₃ by over half.", "The remaining notes are on the crystal's structure and ground state.", "The gap in r²SCAN+rVV10 is typically 20 to 30% too narrow, by our tests."], "values": {"sites": {"Sn": {"isomer_shift_mm_per_s": 1.33, "quadrupole_splitting_mm_per_s": -0.18, "Vzz_1e21_V_per_m2": 2.09, "asymmetry": 0.3, "Vzz_axis": "at 87° to its shortest bond (to S)"}}}, "structure": {"cell": {"a": 8.121, "b": 13.799, "c": 7.44}, "sites": [["K", "4g", 0.1079, 0.339, 0], ["Sn", "4e", 0, 0, 0.233], ["As", "4h", 0.2006, 0.7744, 0.5], ["S", "4g", 0.212, 0.0397, 0], ["S", "4h", 0.1288, 0.4083, 0.5], ["S", "4h", 0.2164, 0.0238, 0.5], ["S", "8i", 0.049, 0.816, 0.263]], "relaxed_in": "r²SCAN+rVV10", "starting_structure": "a measured one from the Crystallography Open Database"}, "ground_state": {"method": "r²SCAN+rVV10", "program": "dft", "energy_above_hull_meV_per_atom": 1, "magnetic_order": "none"}, "notes_on_the_results": {"notes": ["By Löwdin's projections, Sn's valence shell holds 1.22 s and 1.99 p electrons, of which the p orbital along the axis of Vzz holds 0.67 electrons, and the two across it 0.66 each on average. These counts move charge from anions to cations, so they compare only between sites with like neighbours, and to about 0.03 electron. In our tests an imbalance of under 0.2 electron followed the gradient poorly. In a few test crystals an s electron was worth about +3.6 mm/s of shift, and a p electron −0.4."]}, "run_times": {"this_property": ["r²SCAN+rVV10 single point with electric field gradients (32 atoms, 48 k-points): 24 s on 16 vCPUs (AMD EPYC).", "r²SCAN+rVV10 single point (32 atoms, 48 k-points): 31 s on 16 vCPUs (AMD EPYC).", "Together these used 15 vCPU-minutes."]}}